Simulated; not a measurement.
{"formula": "Sr2Mn3As2O2", "space_group": "I4/mmm", "property": "surface energy and work function", "of": {"face": "(0 0 1)", "terminations": ["half a plane of Sr, with As at 1.56 Å beneath it as cut", "half a plane of Sr, with MnO2 at 1.64 Å beneath it as cut"]}, "method": {"name": "r²SCAN on a slab", "program": "dft", "known_error": "In our r²SCAN tests on four faces of Fe and Ni, work functions were 0.25 to 1.0 eV too low, and Fe's mean surface energy matched measurement; other magnets' are untested."}, "notes": ["The slab was started in the crystal's magnetic order, and no other was tried at the face.", "The surface stress is rough: in our test on one face of a metal, it went from 0.8 to 1.9 N/m with the mesh and the thickness.", "The moments are sizes, for each element's outermost atoms, however deep those lie. Each is within a sphere whose radius is about 0.4 of its atom's shortest bond, so a change in that bond at the face changes the value by that alone.", "The cut leaves half of one plane on each side, and a face that ends in a whole plane can have very different values.", "The slab's two sides differ, so its energy and stress are their means, and any pair of numbers is in the order of the terminations.", "The slab is bare and stoichiometric. A learned potential (PET-OMat) chose its cut and starting positions, from which r²SCAN relaxed it, with its middle held. A reconstruction may have been missed, and no other thickness was tried.", "The remaining notes are on the crystal's structure and ground state.", "r²SCAN can give a metal moments that are too large, or that the real one lacks, and can choose the wrong order.", "r²SCAN's large moments on Mn made several metals' volumes over 5% too large in our tests."], "caution": "Some of these results are doubtful; see the notes after them.", "values": {"mean_surface_energy_J_per_m2": 0.98, "work_function_eV": [1.51, 2.36], "mean_tensile_surface_stress_averaged_over_directions_N_per_m": 0.2, "outer_atoms_move_out_from_slab_middle_A": [{"Sr": -0.38}, {"Sr": -0.23}], "moment_within_spheres_of_topmost_atoms_μB": [{"Mn": 3.9}, {"Mn": 3.81}], "their_moment_within_spheres_in_the_crystal_μB": [{"Mn": 3.87}, {"Mn": 3.85}]}, "structure": {"cell": {"a": 4.113, "c": 18.816}, "sites": [["Sr", "4e", 0, 0, 0.4129], ["Mn", "2a", 0, 0, 0], ["Mn", "4d", 0, 0.5, 0.25], ["As", "4e", 0, 0, 0.1699], ["O", "4c", 0, 0.5, 0]], "relaxed_in": "r²SCAN", "starting_structure": "a calculated one from the Materials Project", "slab": {"atoms": 36, "thickness_A": 18.8, "surface_cell": {"a": 5.82, "b": 5.82, "gamma": 89.7}}}, "ground_state": {"method": "r²SCAN", "program": "dft", "energy_above_hull_meV_per_atom": 0, "magnetic_order": "antiferromagnetic"}, "notes_on_the_results": {"notes": ["Those differ slightly, which adds to the error of any difference between the runs, and can by itself fail a check.", "The cut breaks 11.8 Sr–As (3.30 Å) and 11.8 Sr–O (2.63 Å) bonds per nm², besides 5.9 Mn–As (3.20 Å) contacts, for the two new faces together.", "Another cut of this face gives 1.29 J/m², as the mean of its two sides.", "The remaining notes are on the crystal's structure and ground state.", "In its magnetic order, a distortion strains the crystal by up to 0.2%, which is averaged out in the structure that is given."]}, "run_times": {"this_property": ["The learned potential PET-OMat, first guess at the structure, which DFT may not use (18 atoms): 10 s on 4 vCPUs (AMD EPYC).", "The learned potential PET-OMat, screening and relaxations of candidate slabs, 5 runs: from 42 s (at most 96 atoms, 1 face) to 2.6 min (at most 96 atoms, 12 faces) on 16 vCPUs (AMD EPYC), summing to 7.1 min.", "r²SCAN relaxation in a fixed cell, 3 runs (spin-polarised, cell with vacuum): from 69 s (18 atoms, 81 k-points, 6 steps) to 23 min (72 atoms, 14 k-points, 14 steps) on 16 vCPUs (AMD EPYC), summing to 31 min.", "r²SCAN relaxation in a fixed cell (90 atoms, 14 k-points, spin-polarised, cell with vacuum, 10 steps): 13 min on 32 vCPUs (AMD EPYC).", "r²SCAN single point, 8 runs (spin-polarised): from 73 s (18 atoms, 784 k-points) to 15 min (90 atoms, 30 k-points, cell with vacuum) on 16 vCPUs (AMD EPYC), summing to 48 min.", "r²SCAN relaxation in a fixed cell (36 atoms, 49 k-points, spin-polarised, cell with vacuum, 6 steps): 22 min on 16 vCPUs (AMD EPYC).", "r²SCAN single point (36 atoms, 100 k-points, spin-polarised, cell with vacuum): 16 min on 16 vCPUs (AMD EPYC).", "Together these used 40 vCPU-hours.", "These runs were for 5 cuts of its faces together."]}}